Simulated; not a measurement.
{"formula": "KNdS2", "space_group": "R-3m", "property": "phonon spectrum", "method": {"name": "harmonic phonons by finite displacements in r²SCAN+rVV10", "program": "Our DFT code for the forces and phonopy 4.13 for the interpolation, with our own scripts for the force constants and sums", "known_error": "In our tests of r²SCAN on insulators without moments, the highest optical frequency at Γ, without any longitudinal shift, was typically 1.3% from the measured one (91 crystals) and the entropy at 298 K 1.2% (62), with nine in ten within about 6 and 4%, but one soft polar mode was 30% too low."}, "notes": ["The force constants are from frozen waves at 8 distinct wavevectors, on a superlattice that is at least 16 Å across.", "The LO–TO splitting is from Born charges and ε∞ found by perturbation theory in our DFT code with r²SCAN.", "The optical frequencies at Γ are without the shift of the longitudinal modes.", "The sums over the modes are given whether or not the crystal survives to each temperature, and leave out anharmonicity and thermal expansion.", "The sums also lack the part of the 4f electrons that are held in the core.", "An instability between the calculated wavevectors could be missed, as could a weak one to a uniform strain.", "The Debye temperature is that of a Debye spectrum with the same mean frequency, and can lie far from the usual one, which rests on the sound waves.", "The dispersion's lines are in the reciprocal axes of the conventional cell, and run from Γ up to the wave that doubles the primitive cell. A point with * is interpolated, which is least sure for the lowest branches, and can make a real mode imaginary. At ζ = 0 the longitudinal modes have their shift for that direction.", "Wavevectors q are in the reciprocal axes of the conventional cell.", "Our tests of these vibrations against measurement had no crystal with a partly filled 4f shell in the core.", "The remaining notes are on the crystal's structure and ground state.", "Nd is calculated as trivalent, with its 4f electrons held in the core, so their moment and levels are left out. Its PAW file is pslibrary's, regenerated with an added f projector that was set by agreement with VASP.", "The gap in r²SCAN+rVV10 is usually too narrow, but the 4f levels that are left out, above all Pr's and Tb's, can really lie inside a wide gap, and make the real one narrower still."], "caution": "The crystal's structure or ground state is in some doubt; see the notes after the results.", "values": {"has_imaginary_modes": false, "highest_frequency_cm-1": 296, "optical_frequencies_at_gamma_cm-1": [103, 103, 164, 176, 176, 211, 211, 231, 263], "highest_longitudinal_frequency_at_gamma_cm-1": 296, "frequencies_at_zone_boundary_cm-1": {"q = (0, 0, 3/2)": [44, 44, 71, 96, 96, 152, 172, 172, 214, 214, 278, 283], "q = (0, 1/2, 1)": [71, 82, 105, 115, 137, 168, 194, 207, 211, 212, 231, 270], "q = (1/2, 0, 1/2)": [81, 84, 105, 136, 139, 143, 190, 210, 217, 220, 225, 269]}, "dispersion_cm-1": {"(ζ, 0, 0)": {"ζ = 0": [0, 0, 0, 103, 104, 164, 176, 211, 211, 231, 263, 296], "ζ = 3/8*": [78, 79, 105, 124, 139, 141, 187, 206, 211, 226, 234, 276], "ζ = 3/4": [52, 59, 95, 104, 129, 154, 187, 204, 208, 227, 250, 271], "ζ = 9/8*": [50, 51, 69, 97, 107, 153, 175, 208, 209, 212, 266, 282], "ζ = 3/2": [71, 82, 105, 115, 137, 168, 194, 207, 211, 212, 231, 270]}, "(ζ, ζ, 0)": {"ζ = 0": [0, 0, 0, 103, 104, 164, 176, 211, 211, 231, 263, 296], "ζ = 1/6*": [61, 75, 109, 110, 122, 146, 192, 204, 210, 229, 243, 279], "ζ = 1/4": [78, 97, 116, 120, 137, 148, 201, 204, 215, 227, 227, 266], "ζ = 1/3*": [79, 114, 114, 134, 140, 140, 203, 208, 209, 226, 228, 263], "ζ = 1/2": [71, 82, 105, 115, 137, 168, 194, 207, 211, 212, 231, 270]}, "(0, 0, ζ)": {"ζ = 0": [0, 0, 0, 103, 103, 176, 176, 180, 211, 211, 263, 291], "ζ = 3/8*": [16, 16, 25, 102, 102, 175, 175, 176, 212, 212, 265, 290], "ζ = 3/4*": [30, 30, 47, 99, 99, 167, 174, 174, 213, 213, 270, 288], "ζ = 9/8*": [40, 40, 64, 97, 97, 157, 172, 172, 214, 214, 275, 285], "ζ = 3/2": [44, 44, 71, 96, 96, 152, 172, 172, 214, 214, 278, 283]}}, "density_of_states": {"bin_width_cm-1": 20, "percent_of_modes": [0, 1, 3, 9, 5, 14, 9, 8, 1, 6, 20, 11, 2, 8, 1]}, "mean_frequency_cm-1": 165, "mean_frequency_by_element_cm-1": {"K": 127, "Nd": 111, "S": 212}, "debye_temperature_of_the_mean_frequency_K": 317, "widest_gap_cm-1": 0, "zero_point_energy_meV_per_atom": 30.8, "vibrational_free_energy_meV_per_atom": {"50 K": 30, "100 K": 26, "200 K": 7, "298 K": -22, "600 K": -157, "1000 K": -395}, "vibrational_entropy_J_per_K_mol_atoms": {"50 K": 3.4, "100 K": 11.3, "200 K": 24.6, "298 K": 33.7, "600 K": 50.6, "1000 K": 63.2}, "isochoric_heat_capacity_J_per_K_mol_atoms": {"50 K": 7.1, "100 K": 15.8, "200 K": 21.9, "298 K": 23.5, "600 K": 24.6, "1000 K": 24.8}, "isochoric_specific_heat_at_298_K_J_per_g_K": 0.38, "mean_on_site_force_constant_N_per_m": {"K": 39, "Nd": 131, "S": 89}, "rms_displacement_along_one_axis_at_298_K_Å": {"K": 0.122, "Nd": 0.088, "S": 0.095}, "rms_displacement_along_one_axis_at_0_K_Å": {"K": 0.06, "Nd": 0.036, "S": 0.053}, "rms_displacement_by_axis_at_298_K_Å": {"K": {"c": 0.111, "perpendicular to c": 0.127}, "Nd": {"c": 0.1, "perpendicular to c": 0.082}, "S": {"c": 0.097, "perpendicular to c": 0.093}}}, "structure": {"cell": {"a": 4.17, "c": 21.857}, "sites": [["K", "3a", 0, 0, 0], ["Nd", "3b", 0, 0, 0.5], ["S", "6c", 0, 0, 0.237]], "relaxed_in": "r²SCAN+rVV10", "starting_structure": "a measured one from the Crystallography Open Database"}, "ground_state": {"method": "r²SCAN+rVV10", "program": "our DFT code", "energy_above_hull_meV_per_atom": 0, "magnetic_order_without_4f_moments": "none"}, "notes_on_the_results": {"notes": ["The zone's boundary is listed only where a wave doubles the cell. The softest mode there has 78% of its kinetic energy on Nd and 22% on S, and moves the atoms mostly perpendicular to c. Nd moves furthest.", "The spectrum has no gap wider than 6 cm⁻¹.", "The remaining notes are on the crystal's structure and ground state.", "Learned potentials relaxed some other structures of this formula and put them higher, and DFT didn't calculate them, so one may still be lower."]}, "run_times": {"this_property": ["Our DFT code, r²SCAN+rVV10 single point, 7 runs (4 atoms, 256 k-points): 11 to 20 s each on 4 vCPUs (AMD EPYC), summing to 2.0 min.", "Our DFT code, r²SCAN+rVV10 single point, 27 runs: from 10 s (8 atoms, 128 k-points) to 27 s (16 atoms, 64 k-points) on 16 vCPUs (AMD EPYC), summing to 7.0 min.", "Our DFT code, r²SCAN DFPT permittivity and Born charges with their ground state (4 atoms, 108 k-points, 144-point k-mesh for the field's response in a reduced basis, 400-point k-mesh for the sum of the electric susceptibility): 47 s on 4 vCPUs (AMD EPYC).", "phonopy, phonon spectrum and thermal properties from given force constants (4 atoms): 2 s on 4 vCPUs (AMD EPYC).", "phonopy, phonon density of states from given force constants (4 atoms): 2 s on 4 vCPUs (AMD EPYC).", "phonopy, phonon dispersion from given force constants (4 atoms): 2 s on 4 vCPUs (AMD EPYC).", "Together these used 2.1 vCPU-hours."]}}